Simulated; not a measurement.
{"formula": "Rb2LiAlH6", "space_group": "P-3m1", "property": "band gap", "method": {"name": "HSE06, without phonons or spin–orbit coupling, but for the values that name the coupling", "program": "dft", "known_error": "In our tests on 150 semiconductors to which it gave 1 to 4 eV, HSE06 missed the measured gap by 0.3 eV on average, and was up to about 1 eV too narrow in ionic ones."}, "structure": {"cell": {"a": 5.875, "c": 4.871}, "sites": [["Rb", "2d", "1/3", "2/3", 0.2517], ["Li", "1a", 0, 0, 0], ["Al", "1b", 0, 0, 0.5], ["H", "6i", 0.1377, 0.8623, 0.7194]], "relaxed_in": "r²SCAN", "starting_structure": "a calculated one, made by putting other elements into a structure from the Materials Project or the Crystallography Open Database and relaxing it with the learned potential PET-OMat"}, "values": {"band_gap_eV": 3.55, "gap_type": "indirect", "valence_top_at": "M", "conduction_bottom_at": "Γ", "least_direct_gap_eV": 3.7, "least_direct_gap_at": "Γ", "band_gap_with_spin_orbit_eV": 3.55}, "ground_state": {"method": "r²SCAN", "program": "dft", "energy_above_hull_meV_per_atom": 0, "band_gap_eV": 3.07, "magnetic_order": "none"}, "notes_on_the_results": {"notes": ["Spin–orbit coupling doesn't change the gap in r²SCAN on this structure, and so is taken not to change HSE06's."]}, "run_times": {"this_property": ["HSE06 single point (10 atoms, 48 k-points): 5 s on 16 vCPUs (Intel Xeon 6975P-C).", "r²SCAN+SOC single point with band energies (10 atoms, 80 k-points, with a search for the band edges over many further k-points): 4 s on 16 vCPUs (AMD EPYC).", "Together these used 2.4 vCPU-minutes.", "Of these, the runs added for a study of the band edges with spin–orbit coupling (methods run: r²SCAN+SOC) used 64 vCPU-seconds.", "A calculation may also rest on runs that weren't added for it."]}}